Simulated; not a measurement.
{"formula": "K3TlP2O7", "space_group": "C222_1", "property": "electric field gradients and quadrupole couplings", "method": {"name": "r²SCAN", "program": "dft", "known_error": "In our tests on 74 crystals, 83 quadrupole couplings of various elements lay typically 10% from the measured ones, and within 25% four times in five, though small ones can be far off."}, "notes": ["The gradients are for atoms at rest. Vzz is the tensor's principal value of largest size. A coupling is the size of eQVzz/h, for the isotope's tabulated quadrupole moment Q (Stone, IAEA, INDC(NDS)-0833, 2021). A site's number counts its element's sites in the structure's order.", "Spin–orbit coupling is left out, which can move the gradients at and beside Tl. In our tests it moved some heavy elements' by next to nothing, and Bi's in Bi₂Se₃ by over half.", "We haven't compared a gradient at Tl with measurement, so the known error doesn't cover it.", "The remaining notes are on the crystal's structure and ground state.", "The gap in r²SCAN is typically 20 to 30% too narrow, by our tests.", "With spin–orbit coupling a gap in r²SCAN is usually too narrow, so it needn't be nearer the real one than the gap without."], "structure": {"cell": {"a": 6.224, "b": 9.878, "c": 14.297}, "sites": [["K", "4a", 0.02, 0, 0], ["K", "8c", 0.0022, 0.3504, 0.0876], ["Tl", "4b", 0, 0.042, 0.25], ["P", "8c", 0.0239, 0.315, 0.8566], ["O", "4b", 0, 0.6253, 0.25], ["O", "8c", 0.0859, 0.1663, 0.8509], ["O", "8c", 0.191, 0.341, 0.5958], ["O", "8c", 0.2014, 0.4003, 0.9004]], "relaxed_in": "r²SCAN", "starting_structure": "a guess, made by putting other elements into another crystal's structure, and relaxing or resizing it with learned potentials"}, "values": {"sites": {"K1": {"Vzz_1e21_V_per_m2": 1.33, "asymmetry": 0.68, "Vzz_axis": "along b", "isotope": "39K", "quadrupole_coupling_size_MHz": 1.95, "highest_NQR_line_MHz": 1.04}, "K2": {"Vzz_1e21_V_per_m2": 2.07, "asymmetry": 0.76, "Vzz_axis": "at 84° to its shortest bond (to O)", "isotope": "39K", "quadrupole_coupling_size_MHz": 3.01, "highest_NQR_line_MHz": 1.65}, "Tl": {"Vzz_1e21_V_per_m2": 12.4, "asymmetry": 0.75}, "P": {"Vzz_1e21_V_per_m2": 6.52, "asymmetry": 0.06}, "O1": {"Vzz_1e21_V_per_m2": 13.3, "asymmetry": 0.4, "isotope": "17O", "quadrupole_coupling_size_MHz": 8.22, "highest_NQR_line_MHz": 2.4}, "O2": {"Vzz_1e21_V_per_m2": 8.27, "asymmetry": 0.14, "isotope": "17O", "quadrupole_coupling_size_MHz": 5.12, "highest_NQR_line_MHz": 1.53}, "O3": {"Vzz_1e21_V_per_m2": 7.92, "asymmetry": 0.14, "isotope": "17O", "quadrupole_coupling_size_MHz": 4.9, "highest_NQR_line_MHz": 1.46}, "O4": {"Vzz_1e21_V_per_m2": 7.75, "asymmetry": 0.2, "isotope": "17O", "quadrupole_coupling_size_MHz": 4.8, "highest_NQR_line_MHz": 1.43}}}, "ground_state": {"method": "r²SCAN", "program": "dft", "energy_above_hull_meV_per_atom": 13, "magnetic_order": "none"}, "run_times": {"this_property": ["r²SCAN single point with electric field gradients (26 atoms, 96 k-points): 13 s on 16 vCPUs (Intel Xeon)."]}}